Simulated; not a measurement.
{"formula": "Mg2Pd3P", "space_group": "R-3m", "property": "relaxed structure and formation energy", "method": {"name": "r²SCAN", "program": "dft", "known_error": "On alloys and other crystals with few anions or none in our tests, it missed measured formation enthalpies by 0.05 eV per atom and volumes by 1.5% on average. Its competing phases and elements may have used any of our builds. Put on one zero, their energies agreed within 0.13 meV per atom in nine of ten, but about one magnetic run in fifty ended in another state."}, "notes": ["A learned potential took the relaxation's first steps, and DFT finished it. No distortion of lower symmetry was looked for, except any that an order of spins or orbitals brings, so the crystal may be unstable against one.", "The hull is built from a list of measured and predicted phases of these elements, in the same method. Most of those were relaxed by a learned potential and then loosely by DFT, which in a few left the potential's cell as it was.", "In our tests the cohesive energies of 22 transition metals missed by 0.4 eV per atom on average, and a compound carries its elements' errors in proportion.", "The states at the Fermi level are averaged over about 0.1 eV.", "The formation energy is relative to hcp Mg, fcc Pd (ferromagnetic in r²SCAN, unlike the real metal; the moments lower that metal by about 10 meV per Pd atom) and black P (measured enthalpies usually start from red P or else from white P, which lies higher).", "Our list of phases has no other structure of this formula, so none was compared."], "structure": {"cell": {"a": 5.439, "c": 11.107}, "sites": [["Mg", "6c", 0, 0, 0.3724], ["Pd", "9d", 0.5, 0, 0.5], ["P", "3a", 0, 0, 0]], "relaxed_in": "r²SCAN", "before_relaxation": {"source": "a calculated one from the Alexandria database", "space_group": "R-3m", "cell": {"a": 5.486, "c": 11.191}, "sites": [["Mg", "6c", 0, 0, 0.3729], ["Pd", "9d", 0.5, 0, 0.5], ["P", "3a", 0, 0, 0]]}}, "values": {"formation_energy_eV_per_atom": -0.642, "energy_above_hull_meV_per_atom": 56, "cohesive_energy_eV_per_atom": 3.83, "band_gap_eV": 0.0, "states_at_fermi_level_per_eV_per_atom": 0.5, "unenhanced_sommerfeld_coefficient_mJ_per_K2_per_mol_of_atoms": 1.19, "density_g_per_cm3": 6.98, "volume_Å3_per_atom": 15.81, "magnetic_order": "none", "dimensions_of_bonding": 3, "is_polar": false, "nearest_neighbours_Å": {"Pd–P": 2.43, "Mg–Pd": 2.77}, "neighbours": {"Mg": "9 Pd (3 at 2.77 and 6 at 3.07 Å), 4 Mg (1 at 2.83 and 3 at 3.26 Å) and 3 P at 3.17 Å", "Pd": "2 P at 2.43 Å (180° apart), 4 Pd at 2.72 Å and 6 Mg (2 at 2.77 and 4 at 3.07 Å)", "P": "6 Pd at 2.43 Å and 6 Mg at 3.17 Å"}, "lowest_mixture_of_other_formulas": [{"formula": "Mg2Pd5P2", "space_group": "P4/mmm", "share_of_atoms": 0.625, "formation_energy_eV_per_atom": -0.674, "structure_is_by_analogy": true}, {"formula": "MgPd", "space_group": "Pm-3m", "share_of_atoms": 0.306, "formation_energy_eV_per_atom": -0.717, "structure_is_from": "the Materials Project"}, {"formula": "Mg3P2", "space_group": "Ia-3", "share_of_atoms": 0.069, "formation_energy_eV_per_atom": -0.824, "structure_is_from": "the Materials Project"}], "energy_above_that_mixture_meV_per_atom": 56}, "notes_on_the_results": {"notes": ["Through its 3 P, Mg shares edges with 3 Mg, and corners with 9 Mg (Mg–P–Mg 118 to 180°). That count leaves out Pd.", "The relaxed crystal is itself among the listed phases, one built by analogy with a form of Mg₂Ni₃P.", "No lower state came from starting with parallel spins."]}, "run_times": {"relaxation_and_ground_state": ["The learned potential PET-MAD, first guess at the structure, which DFT may not use (6 atoms): 12 s on 4 vCPUs (AMD EPYC).", "r²SCAN single point, 5 runs (6 atoms): from 7 s (400 k-points, light settings) to 11 s (10×10×10 k-mesh) on 4 vCPUs (AMD EPYC), summing to 47 s.", "r²SCAN relaxation (6 atoms, 500 k-points, 5 steps): 15 s on 4 vCPUs (AMD EPYC).", "r²SCAN single point with band energies (6 atoms, 8×8×8 k-mesh, bands at 241 k-points): 14 s on 4 vCPUs (AMD EPYC).", "Together these used 5.9 vCPU-minutes."]}}